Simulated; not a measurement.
{"formula": "CuMoO4", "space_group": "P-1", "property": "electric field gradients and quadrupole couplings", "method": {"name": "r²SCAN+U (U = 3 eV on Cu and 2.7 eV on Mo)", "program": "dft", "known_error": "In our tests on 74 crystals, none a known magnet or with a U, 83 quadrupole couplings lay typically 10% from the measured ones, but small ones can be far off, and in four salts with nearly degenerate d orbitals Fe's Mössbauer splittings were mostly 1.6 to 3 times too large."}, "notes": ["The gradients are for atoms at rest. Vzz is the tensor's principal value of largest size. A coupling is the size of eQVzz/h, for the isotope's tabulated quadrupole moment Q (Stone, IAEA, INDC(NDS)-0833, 2021). A site's number counts its element's sites in the structure's order.", "The gradients are those of the magnetic state, whose order, uneven filling of the orbitals or slight distortion can give a site a gradient or an asymmetry that the structure's symmetry forbids. Where it makes a site's atoms differ, the largest is given. An NQR line leaves out the hyperfine field of that order, which would split it.", "The remaining notes are on the crystal's structure and ground state.", "A crystal with this formula and space group has been made, but this one began from another, predicted structure, and needn't have the same arrangement of atoms.", "In our tests on ten oxides and oxychlorides of divalent Cu, the gap in r²SCAN with a U missed measured ones by 0.4 eV on average, and was from 1.0 too narrow to 0.4 too wide.", "r²SCAN+U can choose the wrong magnetic order, or give one to a crystal that really has none."], "caution": "Some of these results are doubtful; see the notes after them.", "structure": {"cell": {"a": 6.336, "b": 7.101, "c": 7.418, "alpha": 73.9, "beta": 72.89, "gamma": 85.21}, "sites": [["Cu", "2i", 0.1836, 0.1872, 0.1614], ["Cu", "2i", 0.1899, 0.8029, 0.5005], ["Mo", "2i", 0.2178, 0.2311, 0.6402], ["Mo", "2i", 0.2199, 0.7721, 0.9952], ["O", "2i", 0.1334, 0.1856, 0.4329], ["O", "2i", 0.142, 0.8606, 0.7548], ["O", "2i", 0.1439, 0.8101, 0.2475], ["O", "2i", 0.1435, 0.157, 0.9205], ["O", "2i", 0.2065, 0.5241, 0.0434], ["O", "2i", 0.2148, 0.4802, 0.5914], ["O", "2i", 0.5001, 0.1723, 0.088], ["O", "2i", 0.5034, 0.8308, 0.419]], "relaxed_in": "r²SCAN+U (U = 3 eV on Cu and 2.7 eV on Mo)", "starting_structure": "a calculated one from the Open Quantum Materials Database"}, "values": {"sites": {"Cu1": {"Vzz_1e21_V_per_m2": -18.1, "asymmetry": 0.06, "Vzz_axis": "at 84° to its shortest bond (to O)", "isotope": "63Cu", "quadrupole_coupling_size_MHz": 96.1, "highest_NQR_line_MHz": 48.1}, "Cu2": {"Vzz_1e21_V_per_m2": -19.1, "asymmetry": 0.2, "Vzz_axis": "at 87° to its shortest bond (to O)", "isotope": "63Cu", "quadrupole_coupling_size_MHz": 102, "highest_NQR_line_MHz": 51.2}, "Mo1": {"Vzz_1e21_V_per_m2": 10.1, "asymmetry": 0.72, "isotope": "95Mo", "quadrupole_coupling_size_MHz": 5.36, "highest_NQR_line_MHz": 1.49}, "Mo2": {"Vzz_1e21_V_per_m2": -10.7, "asymmetry": 0.97, "isotope": "95Mo", "quadrupole_coupling_size_MHz": 5.67, "highest_NQR_line_MHz": 1.51}, "O1": {"Vzz_1e21_V_per_m2": -5.79, "asymmetry": 0.86, "isotope": "17O", "quadrupole_coupling_size_MHz": 3.59, "highest_NQR_line_MHz": 0.97}, "O2": {"Vzz_1e21_V_per_m2": -4.72, "asymmetry": 0.83, "isotope": "17O", "quadrupole_coupling_size_MHz": 2.92, "highest_NQR_line_MHz": 0.795}, "O3": {"Vzz_1e21_V_per_m2": 5.64, "asymmetry": 0.7, "isotope": "17O", "quadrupole_coupling_size_MHz": 3.49, "highest_NQR_line_MHz": 0.969}, "O4": {"Vzz_1e21_V_per_m2": 5.53, "asymmetry": 0.75, "isotope": "17O", "quadrupole_coupling_size_MHz": 3.42, "highest_NQR_line_MHz": 0.944}, "O5": {"Vzz_1e21_V_per_m2": -1.31, "asymmetry": 0.9, "isotope": "17O", "quadrupole_coupling_size_MHz": 0.813, "highest_NQR_line_MHz": 0.219}, "O6": {"Vzz_1e21_V_per_m2": -1.36, "asymmetry": 0.85, "isotope": "17O", "quadrupole_coupling_size_MHz": 0.841, "highest_NQR_line_MHz": 0.228}, "O7": {"Vzz_1e21_V_per_m2": -4.16, "asymmetry": 0.68, "isotope": "17O", "quadrupole_coupling_size_MHz": 2.57, "highest_NQR_line_MHz": 0.719}, "O8": {"Vzz_1e21_V_per_m2": -4.27, "asymmetry": 0.54, "isotope": "17O", "quadrupole_coupling_size_MHz": 2.64, "highest_NQR_line_MHz": 0.755}}}, "ground_state": {"method": "r²SCAN+U", "program": "dft", "energy_above_hull_meV_per_atom": 17, "magnetic_order": "antiferromagnetic"}, "notes_on_the_results": {"notes": ["By Löwdin's projections, Cu1's d orbitals hold 9.23 electrons, and dxy + dx²−y² − (dxz + dyz)/2 − dz² is −0.68, with z along the axis of Vzz; Cu2's d orbitals hold 9.22 electrons, and dxy + dx²−y² − (dxz + dyz)/2 − dz² is −0.68, with z along the axis of Vzz. These counts move charge from anions to cations, so they compare only between sites with like neighbours, and to about 0.03 electron. A positive imbalance makes Vzz more positive, but uneven p orbitals, which aren't counted, often outweigh it.", "Where the asymmetry is near 1, Vzz's sign and axis say little.", "The remaining notes are on the crystal's structure and ground state.", "The crystal lies 17 meV per atom above another structure of this formula, a measured one (COD 1535336) in space group P-1 too but with its atoms arranged differently.", "The electrons with a U may settle in several states, and this is the lowest that a search found in this cell."]}, "run_times": {"this_property": ["r²SCAN+U single point with electric field gradients (48 atoms, 75 k-points, spin-polarised): 1.8 min on 16 vCPUs (AMD EPYC).", "r²SCAN+U single point (48 atoms, 75 k-points, spin-polarised): 85 s on 16 vCPUs (AMD EPYC).", "Together these used 51 vCPU-minutes."]}}